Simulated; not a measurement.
{"formula": "Ca2Si2O5(OH)2·H2O", "space_group": "Fdd2", "property": "band gap under pressure", "method": {"name": "r²SCAN, from cells of slightly less and more volume with the shape and atoms relaxed, at 0 K", "program": "dft", "known_error": "In our tests of r²SCAN on nine mostly stiff crystals without moments, the gap's dE/d ln V was on average 1.0 eV from the measured one and its dE/dP 7 meV per GPa, though a soft crystal's error per GPa can be many times that."}, "notes": ["The remaining notes are on the crystal's structure and ground state.", "The gap in r²SCAN is typically 20 to 30% too narrow, by our tests."], "values": {"gap_slope_with_pressure_meV_per_GPa": 98.4, "gap_slope_with_log_volume_eV": -6.31, "least_direct_gap_slope_with_log_volume_eV": -6.31, "hydrostatic_bulk_modulus_GPa": 64.1}, "structure": {"cell": {"a": 11.066, "b": 19.787, "c": 5.991}, "sites": [["Ca", "16b", 0.0895, 0.1743, 0], ["H", "16b", -0.0021, 0.1826, 0.4824], ["H", "16b", 0.047, 0.0294, 0.075], ["Si", "16b", 0.09, 0.0662, 0.4975], ["O", "8a", 0, 0, 0.4988], ["O", "8a", 0, 0, 0.9733], ["O", "16b", 0.0331, 0.124, 0.653], ["O", "16b", 0.0334, 0.2859, 0.8621], ["O", "16b", 0.1217, 0.0877, 0.2476]], "relaxed_in": "r²SCAN", "starting_structure": "a measured one from the Crystallography Open Database"}, "ground_state": {"method": "r²SCAN", "program": "dft", "energy_above_hull_meV_per_atom": 0, "band_gap_eV": 5.97, "magnetic_order": "none"}, "notes_on_the_results": {"notes": ["With 2% less and more volume (steps of 0.02 in ln V), and the shape and atoms relaxed, the pressure changes by +1.36 and −1.21 GPa, which is a bulk modulus of 64.1 GPa. Each 1% of volume changes a by 0.46%, b by 0.32% and c by 0.22%.", "The r²SCAN gap changes by +127 meV when squeezed and by −125 meV when stretched, so dE/d ln V is −6.31 eV and dE/dP is 98.4 meV per GPa.", "The gap stays direct, so the least direct gap has nearly the same slope."]}, "run_times": {"this_property": ["r²SCAN relaxation in a fixed cell, 6 runs (32 atoms, 160 k-points): from 25 s (2 steps) to 49 s (7 steps) on 16 vCPUs (AMD EPYC), summing to 3.6 min.", "r²SCAN single point with band energies, 3 runs (32 atoms, bands at 42 k-points): from 15 s (45 k-points) to 22 s (32 k-points) on 16 vCPUs (AMD EPYC), summing to 52 s.", "Together these used 71 vCPU-minutes."]}}